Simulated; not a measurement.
{"formula": "Pt5ZnGe", "space_group": "P4/mmm", "property": "plasma frequency and Fermi velocity", "method": {"name": "r²SCAN", "program": "The DFT code and BoltzTraP2 26.3.1", "known_error": "In our tests on 28 metals, its plasma frequencies missed the measured ones by 13% in the median and were mostly too high, most of all in the magnets Fe and FeSn, at 1.7 and 2.6 times the measured."}, "notes": ["BoltzTraP2 interpolated the bands from 2907 irreducible k-points. The sums over the Fermi surface are at 300 K, without spin–orbit coupling. The plasma frequency is Drude's, unscreened. All electrons are taken to have one mean free path λ, which isn't calculated. Correlations that make electrons heavier are left out."], "structure": {"cell": {"a": 3.906, "c": 7.167}, "sites": [["Pt", "1a", 0, 0, 0], ["Pt", "4i", 0, 0.5, 0.2765], ["Zn", "1c", 0.5, 0.5, 0], ["Ge", "1b", 0, 0, 0.5]], "relaxed_in": "r²SCAN", "starting_structure": "a calculated one from the Open Quantum Materials Database"}, "values": {"plasma_frequency_eV": 5.28, "rms_fermi_velocity_1e5_m_per_s": 5.31, "resistivity_times_mean_free_path_1e-16_ohm_m2": 10.5, "lowest_plasma_frequency_eV": 4.79, "highest_plasma_frequency_eV": 5.5, "resistivity_times_mean_free_path_along_best_axis_1e-16_ohm_m2": 9.95, "resistivity_times_mean_free_path_along_worst_axis_1e-16_ohm_m2": 11.9}, "ground_state": {"method": "r²SCAN", "program": "dft", "energy_above_hull_meV_per_atom": 16, "magnetic_order": "none"}, "notes_on_the_results": {"notes": ["The plasma frequency is 5.50 eV in the ab plane and 4.79 along c, with a root mean square of 5.28. On their own k-mesh, these sums have 0.59 states per eV and atom at the Fermi level.", "The resistivity times λ is 9.95 × 10⁻¹⁶ Ω m² in the ab plane and 11.9 along c, with a harmonic mean of 10.5."]}, "run_times": {"this_property": ["r²SCAN single point with band energies, 2 runs (7 atoms, 392 k-points): 13 s (bands at 75 k-points) and 13 s (bands at 192 k-points) on 4 vCPUs (AMD EPYC).", "r²SCAN single point with band energies, 8 runs (7 atoms, 392 k-points): from 10 s (bands at 320 k-points) to 30 s (bands at 1,454 k-points) on 16 vCPUs, summing to 2.2 min.", "BoltzTraP2, band interpolation and Boltzmann transport, 5 runs (7 atoms, 6 bands): from 9 s (75 irreducible k-points) to 85 s (2,907 irreducible k-points) on 4 vCPUs (AMD EPYC), summing to 2.2 min.", "Together these used 46 vCPU-minutes."]}}